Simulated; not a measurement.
{"formula": "BaCoPaO5", "space_group": "C2/c", "property": "altermagnetism and spin splitting", "method": {"name": "r²SCAN+U (U = 2.3 eV on Co)", "program": "dft", "known_error": "Its classing of a given order agreed with a second analysis for all 137 antiferromagnets in our tests, so it is as sure as the calculated order and structure."}, "notes": ["The values leave out spin–orbit coupling.", "The remaining notes are on the crystal's structure and ground state.", "Few compounds of Pa have been made, so a missing competing phase is likelier than usual.", "In our tests on oxides, the gap in r²SCAN with a U missed measured ones by 0.5 eV on average, and was about as often too wide as too narrow.", "r²SCAN+U can choose the wrong magnetic order, or give one to a crystal that really has none."], "values": {"is_altermagnet": false, "largest_spin_moment_within_a_sphere_μB": 2.86}, "structure": {"cell": {"a": 7.189, "b": 10.002, "c": 7.959, "beta": 111.82}, "sites": [["Ba", "4e", 0, 0.3365, 0.25], ["Co", "4e", 0, 0.6835, 0.25], ["Pa", "4a", 0, 0, 0], ["O", "4e", 0, 0.0763, 0.25], ["O", "8f", 0.0908, 0.201, 0.6096], ["O", "8f", 0.1843, 0.4369, 0.9052]], "relaxed_in": "r²SCAN+U (U = 2.3 eV on Co)", "starting_structure": "a calculated one from the Alexandria database"}, "ground_state": {"method": "r²SCAN+U", "program": "dft", "energy_above_hull_meV_per_atom": 92, "magnetic_order": "antiferromagnetic"}, "notes_on_the_results": {"notes": ["In the calculated order, spins are opposed in all of the Co–Co pairs at 4.46 Å and in all at 5.41 Å. The real crystal's pattern can be another.", "It isn't an altermagnet, since an inversion takes one spin's atoms to the other's, which makes the two spins' bands the same at every k-point. None of the orders that were searched is one."]}}